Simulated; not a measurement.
{"formula": "ZnS", "space_group": "F-43m", "property": "second-order optical susceptibility", "method": {"name": "r²SCAN perturbation theory to third order, for the electrons at low frequency with the ions held", "program": "The DFT code, with our own scripts for the figures over directions", "known_error": "In our tests on 17 crystals with gaps over 1.5 eV in r²SCAN, a main entry was typically 15% from the one measured with infrared light and at worst 3 times it, in NaNO₂, and small entries were far rougher."}, "notes": ["The response has local fields but no excitons, and keeps r²SCAN's own gap, which is about 2.7 eV on its k-mesh, though a mesh can miss the band edges.", "d is half of χ⁽²⁾, in Voigt's notation with x, y and z along a, b and c. Symmetry, and Kleinman's at low frequency, gives the entries that aren't listed, and all change sign in the inverted crystal.", "A powder's d is Kurtz and Perry's root mean square over orientations, which ignores phase matching. The largest d is a size, without its sign.", "A direction in square brackets is a lattice vector's.", "The remaining notes are on the crystal's structure and ground state.", "The gap in r²SCAN is typically 20 to 30% too narrow, by our tests."], "values": {"powder_d_pm_per_V": 8.42, "largest_d_with_pump_and_harmonic_polarised_alike_pm_per_V": 11.5, "light_polarised_for_that_d": "along [111]", "d_pm_per_V": {"d14": 9.97}, "refractive_index": 2.33, "miller_ratio_pm_per_V": 0.097}, "measured": ["Measured: refractive index 2.25 (zincblende, at 10600 nm).", "Measured: refractive index 2.37 (zincblende, average index).", "Measured: refractive index 2.4 (cubic, at 632 nm, 298 K)."], "structure": {"cell": {"a": 5.39}, "sites": [["Zn", "4a", 0, 0, 0], ["S", "4c", 0.25, 0.25, 0.25]], "relaxed_in": "r²SCAN", "starting_structure": "a measured one from the Crystallography Open Database"}, "ground_state": {"method": "r²SCAN", "program": "dft", "energy_above_hull_meV_per_atom": 0, "magnetic_order": "none"}, "notes_on_the_results": {"notes": ["Miller's ratio is the powder's d over the cube of the mean linear susceptibility. The run bounds its own numerical error at 0.05 pm/V in an entry of d."]}, "run_times": {"this_property": ["r²SCAN DFPT Raman tensors and χ⁽²⁾ with their ground state (2 atoms, 6×6×6 k-mesh, 8×8×8 k-mesh for the field's response in a reduced basis): 61 s on 16 vCPUs (AMD EPYC)."]}}